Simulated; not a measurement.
{"formula": "Mg3Pd7P4", "space_group": "C2/m", "property": "orbital make-up of the electronic states", "method": {"name": "r²SCAN, with Löwdin's projections of the states", "program": "our DFT code", "known_error": "In our tests on 61 crystals, our DFT code and VASP agreed within 0.05 eV on a centre and 1 point on a share nine times in ten, but another choice of orbitals often changes a share by 10 to 60% of itself, and typically moves a centre by 0.1 eV, or by 0.3 for an early metal's d and 0.7 for a metal's p."}, "notes": ["Our DFT code projects the states on free atoms' orbitals, made orthogonal by Löwdin's method, and our own script averages over energy, so counts and shares are approximate.", "A shell's centre is the mean energy of the middle 80% of its filled states, over all its element's atoms, and its marks are the means around their 10% and 90% points. Its count includes its share of the bonds, so a formally empty shell has one too.", "Energies are from the Fermi level, and states are counted down to −12 eV, or −17 for P 3p. A shell may have gaps between its marks, so its centre is a mean and needn't be a level. Weight in a distant band can pull a mark far out, and the centre too.", "Densities of states are of both spins, and are converged to about 5%, except beside narrow peaks and in dips. Those at the Fermi level are averaged over about 0.1 eV, so beside a steep edge they take in its tail.", "The rest of the states lies in shells that aren't named, such as most elements' outer s, or in no orbital, as between the atoms. Most metals' empty p shells aren't projected on, so their neighbours' counts and shares take in part of that weight."], "values": {"filled_shells": {"Pd 4d": {"electrons_per_atom": 9.2, "centre_eV": -3.8, "lower_mark_eV": -6.0, "upper_mark_eV": -1.8}, "P 3p": {"electrons_per_atom": 3.9, "centre_eV": -4.65, "lower_mark_eV": -6.9, "upper_mark_eV": -0.7}}, "states_at_the_fermi_level_per_eV_per_atom": 0.42, "mean_states_per_eV_per_atom_in_ranges_from_the_fermi_level": {"−1.5 to 0 eV": 0.42, "−0.3 to 0 eV": 0.41, "0 to 0.3 eV": 0.45, "0 to 1.5 eV": 0.33}, "shares_at_the_fermi_level_percent": {"Pd 4d": 41, "P 3p": 41, "the rest": 18}, "states_at_the_fermi_level_per_eV_per_atom_of_its_element": {"Pd 4d": 0.35, "P 3p": 0.6}}, "structure": {"cell": {"a": 14.995, "b": 3.968, "c": 8.892, "beta": 124.33}, "sites": [["Mg", "2a", 0, 0, 0], ["Mg", "4i", 0.3351, 0, 0.3396], ["Pd", "2c", 0, 0, 0.5], ["Pd", "4i", 0.1745, 0, 0.4098], ["Pd", "4i", 0.2986, 0, 0.961], ["Pd", "4i", 0.4894, 0, 0.7294], ["P", "4i", 0.1073, 0, 0.8224], ["P", "4i", 0.3315, 0, 0.7365]], "relaxed_in": "r²SCAN", "starting_structure": "a calculated one from the Alexandria database"}, "ground_state": {"method": "r²SCAN", "program": "our DFT code", "energy_above_hull_meV_per_atom": 64, "magnetic_order": "none"}, "notes_on_the_results": {"notes": ["Within 1.5 eV of the Fermi level the density of states, per eV and atom and averaged over about 0.1 eV, is highest (0.54) at −1.20 eV. Within 1.5 eV of the Fermi level it is lowest (0.19) at the upper end of that range."]}, "run_times": {"this_property": ["Our DFT code, r²SCAN single point with density of states (14 atoms, 10×10×10 k-mesh, 18×18×18 k-mesh for the density of states): 6.0 min on 16 vCPUs (Intel Xeon)."]}}